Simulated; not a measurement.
{"material": "amorphous Ta₀.₈Mg₀.₂O₁.₆N₀.₄ on GaN", "family": "amorphous insulators on GaN and silicon carbide", "design": {"channel": "GaN", "host": "Ta", "guest": "Mg", "share": 0.2, "nitrogen": 0.2}, "what": "one periodic stack of amorphous Ta₀.₈Mg₀.₂O₁.₆N₀.₄ and GaN(0001), with two interfaces", "formula": "Ga120Mg7Ta28H18N136O62", "method": "Quenched from the melt with the learned potential PET-MAD, and partly relaxed in r²SCAN with the channel's inner planes held. The barriers use this stack's line-up, HSE06 edges for the channel, and dielectric-dependent PBE0 edges for the vibrating glass. The channel is two mirrored halves, whose backs are capped with hydrogen and face each other across a gap.", "check_against_measurements": {"summary": "Barriers for holes were compared with 18 photoemission values from three groups, mostly of simple oxides on GaN. A change of insulator within one group's values was 0.63 eV off, against 1.03 eV for predicting no change, but among the metal oxides alone it was hardly better than predicting no change. Barriers for electrons failed the same check (1.6 eV off, no better than no change), and oxynitrides, the interface's own dipole and the other properties are unchecked.", "properties": {"barrier for holes": {"bar": "missed, with an error in a change of 0.63 eV, where 0.5 was allowed and predicting no change gives 1.03", "least_change_taken_as_resolved": "0.65 eV"}}, "failed": {"barrier for electrons": "an error in a change of 1.63 eV, against a bar of 0.50 and 1.60 for predicting no change"}}, "known_limit": "Against 12 measured cases on GaN and SiC, ten of this method's conduction edges were within about 0.8 eV, as often high as low. MgO's was about 3 eV too low, and that of an oxide of Al and Ti 1.5 eV too high. So a change in the barrier for electrons between insulators was no better than predicting none.", "caveats": ["By our own rule, a cell is partly crystallised if its cations' strongest Bragg peak is over half a perfect crystal's. Glassy ones have 0.15 to 0.4 of it, and some lie between.", "The hybrid's gaps of these glasses can miss those of real films by about 2 eV either way. Silica's is 9.9 eV against a measured 8.9 (Afanas'ev and Stesmans, 2000), and MgO's barriers on GaN are 2.3 eV for holes and 0.1 for electrons, against a measured 1.2 and 2.8 (Supardan and colleagues, 2019)."], "against_photoemission": "This very pair wasn't compared. In the check's Ta₂O₅ on GaN, the insulator's conduction edge over the channel's valence edge is 0.78 eV above one group's measured value, and the barrier for holes is 0.44 eV above one group's measured value. Nitrogen moves the valence edge, and this design may miss by another amount.", "quench_ps": 14.1, "partly_crystallised": false, "strongest_bragg_peak_of_the_cations": 0.207, "barriers_ev": {"electrons": 0.727, "holes": 0.565}, "r2scan_gap_at_one_k_point_ev": 2.37, "largest_force_left_ev_angstrom": 0.113, "structure_from_learned_potential": {"lattice_angstrom": [[9.567, 5.524, 0.0], [-9.567, 5.524, 0.0], [0.0, 0.0, 45.374]], "sites_fractional": [["Ga", 0.0038, 0.5027, 0.6181], ["Ga", 0.1654, 0.8341, 0.6162], ["Ga", 0.0038, 0.0056, 0.6244], ["Ga", 0.1703, 0.3399, 0.6174], ["Ga", 0.3373, 0.6728, 0.6179], ["Ga", 0.3326, 0.1658, 0.6146], ["Ga", 0.4977, 0.4941, 0.6221], ["Ga", 0.6675, 0.8356, 0.6185], ["Ga", 0.5028, 0.0026, 0.6169], ["Ga", 0.6684, 0.3393, 0.6198], ["Ga", 0.8343, 0.6696, 0.6181], ["Ga", 0.8397, 0.1701, 0.616], ["N", 0.1696, 0.6686, 0.6031], ["N", 0.3346, 0.9989, 0.6032], ["N", 0.1649, 0.1693, 0.6045], ["N", 0.3405, 0.5047, 0.6051], ["N", 0.5028, 0.8364, 0.603], ["N", 0.5024, 0.336, 0.6043], ["N", 0.6629, 0.6631, 0.6064], ["N", 0.8365, 0.0006, 0.6053], ["N", 0.6712, 0.1735, 0.6044], ["N", 0.8356, 0.5029, 0.6046], ["N", 0.9971, 0.8393, 0.6047], ["N", 0.0034, 0.3376, 0.6031], ["Ga", 0.1672, 0.6667, 0.5607], ["Ga", 0.3336, 0.9992, 0.5604], ["Ga", 0.1645, 0.166, 0.5615], ["Ga", 0.3352, 0.5008, 0.5616], ["Ga", 0.5004, 0.8335, 0.5607], ["Ga", 0.5013, 0.3349, 0.5612], ["Ga", 0.6654, 0.6655, 0.5622], ["Ga", 0.8346, 0.9995, 0.5619], ["Ga", 0.6673, 0.1681, 0.5612], ["Ga", 0.8337, 0.5002, 0.5615], ["Ga", 0.9989, 0.835, 0.5617], ["Ga", 0.0007, 0.3343, 0.5605], ["N", 0.0, 0.5, 0.547], ["N", 0.1667, 0.8333, 0.547], ["N", 0.0, 0.0, 0.547], ["N", 0.1667, 0.3333, 0.547], ["N", 0.3333, 0.6667, 0.547], ["N", 0.3333, 0.1667, 0.547], ["N", 0.5, 0.5, 0.547], ["N", 0.6667, 0.8333, 0.547], ["N", 0.5, 0.0, 0.547], ["N", 0.6667, 0.3333, 0.547], ["N", 0.8333, 0.6667, 0.547], ["N", 0.8333, 0.1667, 0.547], ["Ga", 0.0, 0.5, 0.5039], ["Ga", 0.1667, 0.8333, 0.5039], ["Ga", 0.0, 0.0, 0.5039], ["Ga", 0.1667, 0.3333, 0.5039], ["Ga", 0.3333, 0.6667, 0.5039], ["Ga", 0.3333, 0.1667, 0.5039], ["Ga", 0.5, 0.5, 0.5039], ["Ga", 0.6667, 0.8333, 0.5039], ["Ga", 0.5, 0.0, 0.5039], ["Ga", 0.6667, 0.3333, 0.5039], ["Ga", 0.8333, 0.6667, 0.5039], ["Ga", 0.8333, 0.1667, 0.5039], ["N", 0.1667, 0.6667, 0.4898], ["N", 0.3333, 1.0, 0.4898], ["N", 0.1667, 0.1667, 0.4898], ["N", 0.3333, 0.5, 0.4898], ["N", 0.5, 0.8333, 0.4898], ["N", 0.5, 0.3333, 0.4898], ["N", 0.6667, 0.6667, 0.4898], ["N", 0.8333, 1.0, 0.4898], ["N", 0.6667, 0.1667, 0.4898], ["N", 0.8333, 0.5, 0.4898], ["N", 0.0, 0.8333, 0.4898], ["N", 1.0, 0.3333, 0.4898], ["Ga", 0.1667, 0.6667, 0.4466], ["Ga", 0.3333, 1.0, 0.4466], ["Ga", 0.1667, 0.1667, 0.4466], ["Ga", 0.3333, 0.5, 0.4466], ["Ga", 0.5, 0.8333, 0.4466], ["Ga", 0.5, 0.3333, 0.4466], ["Ga", 0.6667, 0.6667, 0.4466], ["Ga", 0.8333, 1.0, 0.4466], ["Ga", 0.6667, 0.1667, 0.4466], ["Ga", 0.8333, 0.5, 0.4466], ["Ga", 0.0, 0.8333, 0.4466], ["Ga", 1.0, 0.3333, 0.4466], ["N", 0.0, 0.5, 0.4325], ["N", 0.1667, 0.8333, 0.4325], ["N", 0.0, 0.0, 0.4325], ["N", 0.1667, 0.3333, 0.4325], ["N", 0.3333, 0.6667, 0.4325], ["N", 0.3333, 0.1667, 0.4325], ["N", 0.5, 0.5, 0.4325], ["N", 0.6667, 0.8333, 0.4325], ["N", 0.5, 0.0, 0.4325], ["N", 0.6667, 0.3333, 0.4325], ["N", 0.8333, 0.6667, 0.4325], ["N", 0.8333, 0.1667, 0.4325], ["Ga", 0.0, 0.5, 0.3894], ["Ga", 0.1667, 0.8333, 0.3894], ["Ga", 0.0, 0.0, 0.3894], ["Ga", 0.1667, 0.3333, 0.3894], ["Ga", 0.3333, 0.6667, 0.3894], ["Ga", 0.3333, 0.1667, 0.3894], ["Ga", 0.5, 0.5, 0.3894], ["Ga", 0.6667, 0.8333, 0.3894], ["Ga", 0.5, 0.0, 0.3894], ["Ga", 0.6667, 0.3333, 0.3894], ["Ga", 0.8333, 0.6667, 0.3894], ["Ga", 0.8333, 0.1667, 0.3894], ["N", 0.1667, 0.6667, 0.3753], ["N", 0.3333, 1.0, 0.3753], ["N", 0.1667, 0.1667, 0.3753], ["N", 0.3333, 0.5, 0.3753], ["N", 0.5, 0.8333, 0.3753], ["N", 0.5, 0.3333, 0.3753], ["N", 0.6667, 0.6667, 0.3753], ["N", 0.8333, 1.0, 0.3753], ["N", 0.6667, 0.1667, 0.3753], ["N", 0.8333, 0.5, 0.3753], ["N", 0.0, 0.8333, 0.3753], ["N", 1.0, 0.3333, 0.3753], ["H", 0.3333, 1.0, 0.3528], ["H", 0.1667, 0.1667, 0.3528], ["H", 0.3333, 0.5, 0.3528], ["H", 0.5, 0.8333, 0.3528], ["H", 0.6667, 0.6667, 0.3528], ["H", 0.6667, 0.1667, 0.3528], ["H", 0.8333, 0.5, 0.3528], ["H", 0.0, 0.8333, 0.3528], ["H", 1.0, 0.3333, 0.3528], ["Ga", 0.995, 0.4991, 0.9993], ["Ga", 0.1613, 0.8328, 0.0021], ["Ga", 0.9921, 0.9967, 0.9991], ["Ga", 0.1595, 0.3278, 0.9985], ["Ga", 0.3287, 0.6616, 0.0007], ["Ga", 0.331, 0.1647, 0.9991], ["Ga", 0.4971, 0.4958, 0.0005], ["Ga", 0.6592, 0.8281, 0.0014], ["Ga", 0.4965, 0.9966, 0.0014], ["Ga", 0.6615, 0.3297, 0.9994], ["Ga", 0.83, 0.6652, 0.0019], ["Ga", 0.8267, 0.1663, 0.0005], ["N", 0.1628, 0.6637, 0.0138], ["N", 0.3298, 0.9983, 0.0144], ["N", 0.1624, 0.1625, 0.0126], ["N", 0.3262, 0.4922, 0.0138], ["N", 0.4943, 0.8294, 0.0145], ["N", 0.4963, 0.33, 0.0142], ["N", 0.6624, 0.6634, 0.0151], ["N", 0.8258, 0.9984, 0.0142], ["N", 0.662, 0.1643, 0.015], ["N", 0.8284, 0.4971, 0.0141], ["N", 0.9946, 0.8342, 0.0153], ["N", 0.9967, 0.3336, 0.0135], ["Ga", 0.1661, 0.6658, 0.0571], ["Ga", 0.3331, 0.0004, 0.0573], ["Ga", 0.1664, 0.1662, 0.0564], ["Ga", 0.3322, 0.4983, 0.0569], ["Ga", 0.4995, 0.833, 0.0575], ["Ga", 0.4998, 0.3329, 0.057], ["Ga", 0.6661, 0.6661, 0.0577], ["Ga", 0.8326, 0.0, 0.0571], ["Ga", 0.6666, 0.1668, 0.0575], ["Ga", 0.8327, 0.4992, 0.0571], ["Ga", 0.9992, 0.834, 0.0577], ["Ga", 0.0001, 0.3337, 0.0568], ["N", 0.0, 0.5, 0.0713], ["N", 0.1667, 0.8333, 0.0713], ["N", 0.0, 0.0, 0.0713], ["N", 0.1667, 0.3333, 0.0713], ["N", 0.3333, 0.6667, 0.0713], ["N", 0.3333, 0.1667, 0.0713], ["N", 0.5, 0.5, 0.0713], ["N", 0.6667, 0.8333, 0.0713], ["N", 0.5, 0.0, 0.0713], ["N", 0.6667, 0.3333, 0.0713], ["N", 0.8333, 0.6667, 0.0713], ["N", 0.8333, 0.1667, 0.0713], ["Ga", 0.0, 0.5, 0.1145], ["Ga", 0.1667, 0.8333, 0.1145], ["Ga", 0.0, 0.0, 0.1145], ["Ga", 0.1667, 0.3333, 0.1145], ["Ga", 0.3333, 0.6667, 0.1145], ["Ga", 0.3333, 0.1667, 0.1145], ["Ga", 0.5, 0.5, 0.1145], ["Ga", 0.6667, 0.8333, 0.1145], ["Ga", 0.5, 0.0, 0.1145], ["Ga", 0.6667, 0.3333, 0.1145], ["Ga", 0.8333, 0.6667, 0.1145], ["Ga", 0.8333, 0.1667, 0.1145], ["N", 0.1667, 0.6667, 0.1286], ["N", 0.3333, 1.0, 0.1286], ["N", 0.1667, 0.1667, 0.1286], ["N", 0.3333, 0.5, 0.1286], ["N", 0.5, 0.8333, 0.1286], ["N", 0.5, 0.3333, 0.1286], ["N", 0.6667, 0.6667, 0.1286], ["N", 0.8333, 1.0, 0.1286], ["N", 0.6667, 0.1667, 0.1286], ["N", 0.8333, 0.5, 0.1286], ["N", 0.0, 0.8333, 0.1286], ["N", 1.0, 0.3333, 0.1286], ["Ga", 0.1667, 0.6667, 0.1717], ["Ga", 0.3333, 1.0, 0.1717], ["Ga", 0.1667, 0.1667, 0.1717], ["Ga", 0.3333, 0.5, 0.1717], ["Ga", 0.5, 0.8333, 0.1717], ["Ga", 0.5, 0.3333, 0.1717], ["Ga", 0.6667, 0.6667, 0.1717], ["Ga", 0.8333, 1.0, 0.1717], ["Ga", 0.6667, 0.1667, 0.1717], ["Ga", 0.8333, 0.5, 0.1717], ["Ga", 0.0, 0.8333, 0.1717], ["Ga", 1.0, 0.3333, 0.1717], ["N", 0.0, 0.5, 0.1858], ["N", 0.1667, 0.8333, 0.1858], ["N", 0.0, 0.0, 0.1858], ["N", 0.1667, 0.3333, 0.1858], ["N", 0.3333, 0.6667, 0.1858], ["N", 0.3333, 0.1667, 0.1858], ["N", 0.5, 0.5, 0.1858], ["N", 0.6667, 0.8333, 0.1858], ["N", 0.5, 0.0, 0.1858], ["N", 0.6667, 0.3333, 0.1858], ["N", 0.8333, 0.6667, 0.1858], ["N", 0.8333, 0.1667, 0.1858], ["Ga", 0.0, 0.5, 0.229], ["Ga", 0.1667, 0.8333, 0.229], ["Ga", 0.0, 0.0, 0.229], ["Ga", 0.1667, 0.3333, 0.229], ["Ga", 0.3333, 0.6667, 0.229], ["Ga", 0.3333, 0.1667, 0.229], ["Ga", 0.5, 0.5, 0.229], ["Ga", 0.6667, 0.8333, 0.229], ["Ga", 0.5, 0.0, 0.229], ["Ga", 0.6667, 0.3333, 0.229], ["Ga", 0.8333, 0.6667, 0.229], ["Ga", 0.8333, 0.1667, 0.229], ["N", 0.1667, 0.6667, 0.2431], ["N", 0.3333, 1.0, 0.2431], ["N", 0.1667, 0.1667, 0.2431], ["N", 0.3333, 0.5, 0.2431], ["N", 0.5, 0.8333, 0.2431], ["N", 0.5, 0.3333, 0.2431], ["N", 0.6667, 0.6667, 0.2431], ["N", 0.8333, 1.0, 0.2431], ["N", 0.6667, 0.1667, 0.2431], ["N", 0.8333, 0.5, 0.2431], ["N", 0.0, 0.8333, 0.2431], ["N", 1.0, 0.3333, 0.2431], ["H", 0.3333, 1.0, 0.2655], ["H", 0.1667, 0.1667, 0.2655], ["H", 0.3333, 0.5, 0.2655], ["H", 0.5, 0.8333, 0.2655], ["H", 0.6667, 0.6667, 0.2655], ["H", 0.6667, 0.1667, 0.2655], ["H", 0.8333, 0.5, 0.2655], ["H", 0.0, 0.8333, 0.2655], ["H", 1.0, 0.3333, 0.2655], ["O", 0.0603, 0.5849, 0.8121], ["Ta", 0.9636, 0.156, 0.936], ["O", 0.3565, 0.1635, 0.9584], ["O", 0.1447, 0.4067, 0.8593], ["Ta", 0.4557, 0.6141, 0.9354], ["O", 0.6649, 0.4733, 0.8616], ["O", 0.1132, 0.2861, 0.958], ["Ta", 0.7442, 0.1583, 0.8758], ["O", 0.6458, 0.8297, 0.6589], ["O", 0.3268, 0.0774, 0.7085], ["O", 0.2496, 0.7903, 0.8586], ["O", 0.1499, 0.2826, 0.7697], ["Mg", 0.5175, 0.2837, 0.8664], ["O", 0.7885, 0.7777, 0.8613], ["Ta", 0.8161, 0.6195, 0.8774], ["N", 0.6725, 0.1376, 0.7146], ["O", 0.8496, 0.5416, 0.7092], ["Ta", 0.2198, 0.329, 0.8834], ["O", 0.4824, 0.1549, 0.835], ["N", 0.0307, 0.5288, 0.6595], ["O", 0.069, 0.3797, 0.7108], ["O", 0.8336, 0.1891, 0.9593], ["Ta", 0.5024, 0.6491, 0.7363], ["Ta", 0.6318, 0.8214, 0.8785], ["O", 0.568, 0.9693, 0.8788], ["O", 0.1716, 0.3775, 0.6574], ["O", 0.0632, 0.9002, 0.8526], ["Ta", 0.4916, 0.1045, 0.7294], ["N", 0.5368, 0.3209, 0.721], ["O", 0.1052, 0.0217, 0.7523], ["O", 0.6063, 0.8352, 0.7172], ["Ta", 0.7991, 0.3457, 0.9293], ["N", 0.1582, 0.6723, 0.7065], ["O", 0.4933, 0.4988, 0.762], ["N", 0.6361, 0.2311, 0.901], ["Ta", 0.6894, 0.5071, 0.6892], ["O", 0.3203, 0.4554, 0.9133], ["O", 0.3466, 0.8562, 0.81], ["O", 0.5685, 0.1923, 0.7683], ["O", 0.9399, 0.1153, 0.7213], ["Mg", 0.0245, 0.211, 0.6797], ["O", 0.2114, 0.2371, 0.7019], ["N", 0.9407, 0.9899, 0.9583], ["O", 0.3442, 0.2919, 0.8658], ["N", 0.6662, 0.3368, 0.663], ["O", 0.5242, 0.7406, 0.8435], ["Ta", 0.1871, 0.533, 0.6818], ["Mg", 0.0621, 0.0226, 0.7068], ["O", 0.9427, 0.794, 0.9104], ["Ta", 0.6924, 0.1827, 0.6737], ["O", 0.4978, 0.0024, 0.9604], ["Ta", 0.3474, 0.8348, 0.8936], ["Ta", 0.4305, 0.0598, 0.8007], ["O", 0.1224, 0.8166, 0.6551], ["O", 0.3445, 0.6478, 0.9607], ["O", 0.3272, 0.1568, 0.6545], ["O", 0.9715, 0.5077, 0.9579], ["Ta", 0.9549, 0.5756, 0.7793], ["O", 0.8469, 0.1473, 0.771], ["Ta", 0.0099, 0.6712, 0.6805], ["Mg", 0.8695, 0.8518, 0.8195], ["N", 0.6027, 0.0304, 0.8044], ["Ta", 0.5052, 0.8408, 0.6796], ["N", 0.3477, 0.6886, 0.6601], ["Ta", 0.2116, 0.841, 0.7273], ["Mg", 0.7452, 0.0157, 0.735], ["O", 0.8426, 0.6863, 0.9607], ["Ta", 0.3741, 0.2604, 0.6877], ["Ta", 0.4901, 0.1389, 0.9385], ["O", 0.2157, 0.9867, 0.8067], ["O", 0.4997, 0.5044, 0.9602], ["O", 0.4903, 0.4448, 0.6654], ["N", 0.5376, 0.0111, 0.6585], ["O", 0.784, 0.0102, 0.8554], ["O", 0.0103, 0.0375, 0.6639], ["O", 0.0783, 0.1523, 0.8996], ["N", 0.4687, 0.7291, 0.7708], ["N", 0.6542, 0.3015, 0.9583], ["Ta", 0.1626, 0.1178, 0.7856], ["O", 0.0005, 0.0623, 0.8092], ["O", 0.3793, 0.2323, 0.7848], ["Ta", 0.8046, 0.8164, 0.939], ["O", 0.8204, 0.643, 0.6604], ["O", 0.0598, 0.8428, 0.7086], ["O", 0.7467, 0.4844, 0.7752], ["O", 0.7219, 0.8853, 0.8033], ["Ta", 0.5555, 0.372, 0.763], ["Ta", 0.0101, 0.2827, 0.7471], ["N", 0.8449, 0.5235, 0.9115], ["O", 0.6398, 0.612, 0.714], ["O", 0.1731, 0.7107, 0.9135], ["O", 0.6478, 0.6825, 0.9091], ["O", 0.9677, 0.627, 0.8574], ["N", 0.889, 0.2488, 0.905], ["O", 0.3677, 0.0034, 0.9079], ["O", 0.349, 0.5726, 0.7127], ["O", 0.352, 0.9735, 0.758], ["O", 0.0973, 0.7258, 0.7595], ["Mg", 0.0029, 0.4538, 0.8466], ["O", 0.8568, 0.1954, 0.6578], ["Ta", 0.7939, 0.0906, 0.8124], ["Ta", 0.5116, 0.823, 0.8063], ["Ta", 0.0133, 0.6799, 0.9348], ["N", 0.4555, 0.7427, 0.9027], ["O", 0.8061, 0.9507, 0.9087], ["O", 0.1253, 0.8123, 0.9627], ["O", 0.95, 0.7357, 0.8044], ["Mg", 0.9648, 0.9565, 0.8812], ["N", 0.8247, 0.2524, 0.8386], ["Ta", 0.1185, 0.8005, 0.8301], ["O", 0.6414, 0.7892, 0.9603], ["O", 0.9685, 0.4245, 0.7626], ["O", 0.4072, 0.9021, 0.7116]]}, "structure_after_r2scan": {"lattice_angstrom": [[9.567, 5.524, 0.0], [-9.567, 5.524, 0.0], [0.0, 0.0, 45.374]], "sites_fractional": [["Ga", 0.0062, 0.5045, 0.6184], ["Ga", 0.1666, 0.8347, 0.6156], ["Ga", 0.0055, 0.0065, 0.6243], ["Ga", 0.1727, 0.3416, 0.6175], ["Ga", 0.3395, 0.6738, 0.6173], ["Ga", 0.334, 0.1654, 0.6148], ["Ga", 0.4998, 0.4942, 0.6218], ["Ga", 0.6685, 0.8349, 0.6188], ["Ga", 0.5047, 0.001, 0.6177], ["Ga", 0.6696, 0.3384, 0.6199], ["Ga", 0.836, 0.6694, 0.618], ["Ga", 0.8426, 0.1707, 0.616], ["N", 0.1709, 0.6693, 0.6029], ["N", 0.3374, 0.9993, 0.6033], ["N", 0.1672, 0.1705, 0.6046], ["N", 0.3427, 0.5054, 0.6048], ["N", 0.5056, 0.8371, 0.6028], ["N", 0.5037, 0.3355, 0.6043], ["N", 0.6648, 0.6634, 0.6063], ["N", 0.8375, 0.0004, 0.6054], ["N", 0.6727, 0.1727, 0.6046], ["N", 0.837, 0.5028, 0.6047], ["N", 0.9979, 0.8395, 0.6045], ["N", 0.0057, 0.3391, 0.6032], ["Ga", 0.1672, 0.6666, 0.5607], ["Ga", 0.3342, 0.9994, 0.5605], ["Ga", 0.1648, 0.1662, 0.5616], ["Ga", 0.3354, 0.5008, 0.5616], ["Ga", 0.5008, 0.8339, 0.5607], ["Ga", 0.5014, 0.3349, 0.5613], ["Ga", 0.6655, 0.6656, 0.5622], ["Ga", 0.8345, 0.9993, 0.562], ["Ga", 0.6673, 0.1679, 0.5614], ["Ga", 0.8339, 0.5001, 0.5616], ["Ga", 0.9988, 0.835, 0.5616], ["Ga", 0.0011, 0.3348, 0.5607], ["N", 0.0, 0.5, 0.547], ["N", 0.1667, 0.8333, 0.547], ["N", 0.0, 0.0, 0.547], ["N", 0.1667, 0.3333, 0.547], ["N", 0.3333, 0.6667, 0.547], ["N", 0.3333, 0.1667, 0.547], ["N", 0.5, 0.5, 0.547], ["N", 0.6667, 0.8333, 0.547], ["N", 0.5, 0.0, 0.547], ["N", 0.6667, 0.3333, 0.547], ["N", 0.8333, 0.6667, 0.547], ["N", 0.8333, 0.1667, 0.547], ["Ga", 0.0, 0.5, 0.5039], ["Ga", 0.1667, 0.8333, 0.5039], ["Ga", 0.0, 0.0, 0.5039], ["Ga", 0.1667, 0.3333, 0.5039], ["Ga", 0.3333, 0.6667, 0.5039], ["Ga", 0.3333, 0.1667, 0.5039], ["Ga", 0.5, 0.5, 0.5039], ["Ga", 0.6667, 0.8333, 0.5039], ["Ga", 0.5, 0.0, 0.5039], ["Ga", 0.6667, 0.3333, 0.5039], ["Ga", 0.8333, 0.6667, 0.5039], ["Ga", 0.8333, 0.1667, 0.5039], ["N", 0.1667, 0.6667, 0.4898], ["N", 0.3333, 1.0, 0.4898], ["N", 0.1667, 0.1667, 0.4898], ["N", 0.3333, 0.5, 0.4898], ["N", 0.5, 0.8333, 0.4898], ["N", 0.5, 0.3333, 0.4898], ["N", 0.6667, 0.6667, 0.4898], ["N", 0.8333, 1.0, 0.4898], ["N", 0.6667, 0.1667, 0.4898], ["N", 0.8333, 0.5, 0.4898], ["N", 0.0, 0.8333, 0.4898], ["N", 1.0, 0.3333, 0.4898], ["Ga", 0.1667, 0.6667, 0.4466], ["Ga", 0.3333, 1.0, 0.4466], ["Ga", 0.1667, 0.1667, 0.4466], ["Ga", 0.3333, 0.5, 0.4466], ["Ga", 0.5, 0.8333, 0.4466], ["Ga", 0.5, 0.3333, 0.4466], ["Ga", 0.6667, 0.6667, 0.4466], ["Ga", 0.8333, 1.0, 0.4466], ["Ga", 0.6667, 0.1667, 0.4466], ["Ga", 0.8333, 0.5, 0.4466], ["Ga", 0.0, 0.8333, 0.4466], ["Ga", 1.0, 0.3333, 0.4466], ["N", 0.0, 0.5, 0.4325], ["N", 0.1667, 0.8333, 0.4325], ["N", 0.0, 0.0, 0.4325], ["N", 0.1667, 0.3333, 0.4325], ["N", 0.3333, 0.6667, 0.4325], ["N", 0.3333, 0.1667, 0.4325], ["N", 0.5, 0.5, 0.4325], ["N", 0.6667, 0.8333, 0.4325], ["N", 0.5, 0.0, 0.4325], ["N", 0.6667, 0.3333, 0.4325], ["N", 0.8333, 0.6667, 0.4325], ["N", 0.8333, 0.1667, 0.4325], ["Ga", 0.0, 0.5, 0.3894], ["Ga", 0.1667, 0.8333, 0.3894], ["Ga", 0.0, 0.0, 0.3894], ["Ga", 0.1667, 0.3333, 0.3894], ["Ga", 0.3333, 0.6667, 0.3894], ["Ga", 0.3333, 0.1667, 0.3894], ["Ga", 0.5, 0.5, 0.3894], ["Ga", 0.6667, 0.8333, 0.3894], ["Ga", 0.5, 0.0, 0.3894], ["Ga", 0.6667, 0.3333, 0.3894], ["Ga", 0.8333, 0.6667, 0.3894], ["Ga", 0.8333, 0.1667, 0.3894], ["N", 0.1667, 0.6667, 0.3753], ["N", 0.3333, 1.0, 0.3753], ["N", 0.1667, 0.1667, 0.3753], ["N", 0.3333, 0.5, 0.3753], ["N", 0.5, 0.8333, 0.3753], ["N", 0.5, 0.3333, 0.3753], ["N", 0.6667, 0.6667, 0.3753], ["N", 0.8333, 1.0, 0.3753], ["N", 0.6667, 0.1667, 0.3753], ["N", 0.8333, 0.5, 0.3753], ["N", 0.0, 0.8333, 0.3753], ["N", 1.0, 0.3333, 0.3753], ["H", 0.3333, 1.0, 0.3528], ["H", 0.1667, 0.1667, 0.3528], ["H", 0.3333, 0.5, 0.3528], ["H", 0.5, 0.8333, 0.3528], ["H", 0.6667, 0.6667, 0.3528], ["H", 0.6667, 0.1667, 0.3528], ["H", 0.8333, 0.5, 0.3528], ["H", 0.0, 0.8333, 0.3528], ["H", 1.0, 0.3333, 0.3528], ["Ga", 0.9968, 0.4993, 0.9993], ["Ga", 0.163, 0.8334, 0.0023], ["Ga", 0.9938, 0.9971, 0.9991], ["Ga", 0.1609, 0.3279, 0.9982], ["Ga", 0.3305, 0.6616, 0.0004], ["Ga", 0.3328, 0.1654, 0.9992], ["Ga", 0.499, 0.4966, 0.0], ["Ga", 0.6614, 0.8288, 0.0013], ["Ga", 0.4978, 0.9972, 0.0011], ["Ga", 0.6632, 0.33, 0.9991], ["Ga", 0.8316, 0.6657, 0.0021], ["Ga", 0.8283, 0.1665, 0.0001], ["N", 0.1646, 0.6639, 0.0138], ["N", 0.3316, 0.9991, 0.0144], ["N", 0.1641, 0.1632, 0.0127], ["N", 0.328, 0.4924, 0.0136], ["N", 0.4959, 0.8298, 0.0143], ["N", 0.4981, 0.3308, 0.0141], ["N", 0.6641, 0.6639, 0.0151], ["N", 0.8273, 0.999, 0.0141], ["N", 0.6636, 0.1643, 0.0148], ["N", 0.8303, 0.4974, 0.0139], ["N", 0.9964, 0.8346, 0.0154], ["N", 0.9981, 0.3336, 0.0134], ["Ga", 0.1663, 0.6658, 0.0571], ["Ga", 0.3335, 0.0006, 0.0573], ["Ga", 0.1665, 0.1663, 0.0564], ["Ga", 0.3323, 0.4982, 0.0567], ["Ga", 0.4996, 0.8331, 0.0574], ["Ga", 0.5, 0.3331, 0.0569], ["Ga", 0.6662, 0.6661, 0.0576], ["Ga", 0.8327, 0.0001, 0.0571], ["Ga", 0.6667, 0.1667, 0.0573], ["Ga", 0.8327, 0.4992, 0.0571], ["Ga", 0.9993, 0.8342, 0.0577], ["Ga", 0.0002, 0.3337, 0.0567], ["N", 0.0, 0.5, 0.0713], ["N", 0.1667, 0.8333, 0.0713], ["N", 0.0, 0.0, 0.0713], ["N", 0.1667, 0.3333, 0.0713], ["N", 0.3333, 0.6667, 0.0713], ["N", 0.3333, 0.1667, 0.0713], ["N", 0.5, 0.5, 0.0713], ["N", 0.6667, 0.8333, 0.0713], ["N", 0.5, 0.0, 0.0713], ["N", 0.6667, 0.3333, 0.0713], ["N", 0.8333, 0.6667, 0.0713], ["N", 0.8333, 0.1667, 0.0713], ["Ga", 0.0, 0.5, 0.1145], ["Ga", 0.1667, 0.8333, 0.1145], ["Ga", 0.0, 0.0, 0.1145], ["Ga", 0.1667, 0.3333, 0.1145], ["Ga", 0.3333, 0.6667, 0.1145], ["Ga", 0.3333, 0.1667, 0.1145], ["Ga", 0.5, 0.5, 0.1145], ["Ga", 0.6667, 0.8333, 0.1145], ["Ga", 0.5, 0.0, 0.1145], ["Ga", 0.6667, 0.3333, 0.1145], ["Ga", 0.8333, 0.6667, 0.1145], ["Ga", 0.8333, 0.1667, 0.1145], ["N", 0.1667, 0.6667, 0.1286], ["N", 0.3333, 1.0, 0.1286], ["N", 0.1667, 0.1667, 0.1286], ["N", 0.3333, 0.5, 0.1286], ["N", 0.5, 0.8333, 0.1286], ["N", 0.5, 0.3333, 0.1286], ["N", 0.6667, 0.6667, 0.1286], ["N", 0.8333, 1.0, 0.1286], ["N", 0.6667, 0.1667, 0.1286], ["N", 0.8333, 0.5, 0.1286], ["N", 0.0, 0.8333, 0.1286], ["N", 1.0, 0.3333, 0.1286], ["Ga", 0.1667, 0.6667, 0.1717], ["Ga", 0.3333, 1.0, 0.1717], ["Ga", 0.1667, 0.1667, 0.1717], ["Ga", 0.3333, 0.5, 0.1717], ["Ga", 0.5, 0.8333, 0.1717], ["Ga", 0.5, 0.3333, 0.1717], ["Ga", 0.6667, 0.6667, 0.1717], ["Ga", 0.8333, 1.0, 0.1717], ["Ga", 0.6667, 0.1667, 0.1717], ["Ga", 0.8333, 0.5, 0.1717], ["Ga", 0.0, 0.8333, 0.1717], ["Ga", 1.0, 0.3333, 0.1717], ["N", 0.0, 0.5, 0.1858], ["N", 0.1667, 0.8333, 0.1858], ["N", 0.0, 0.0, 0.1858], ["N", 0.1667, 0.3333, 0.1858], ["N", 0.3333, 0.6667, 0.1858], ["N", 0.3333, 0.1667, 0.1858], ["N", 0.5, 0.5, 0.1858], ["N", 0.6667, 0.8333, 0.1858], ["N", 0.5, 0.0, 0.1858], ["N", 0.6667, 0.3333, 0.1858], ["N", 0.8333, 0.6667, 0.1858], ["N", 0.8333, 0.1667, 0.1858], ["Ga", 0.0, 0.5, 0.229], ["Ga", 0.1667, 0.8333, 0.229], ["Ga", 0.0, 0.0, 0.229], ["Ga", 0.1667, 0.3333, 0.229], ["Ga", 0.3333, 0.6667, 0.229], ["Ga", 0.3333, 0.1667, 0.229], ["Ga", 0.5, 0.5, 0.229], ["Ga", 0.6667, 0.8333, 0.229], ["Ga", 0.5, 0.0, 0.229], ["Ga", 0.6667, 0.3333, 0.229], ["Ga", 0.8333, 0.6667, 0.229], ["Ga", 0.8333, 0.1667, 0.229], ["N", 0.1667, 0.6667, 0.2431], ["N", 0.3333, 1.0, 0.2431], ["N", 0.1667, 0.1667, 0.2431], ["N", 0.3333, 0.5, 0.2431], ["N", 0.5, 0.8333, 0.2431], ["N", 0.5, 0.3333, 0.2431], ["N", 0.6667, 0.6667, 0.2431], ["N", 0.8333, 1.0, 0.2431], ["N", 0.6667, 0.1667, 0.2431], ["N", 0.8333, 0.5, 0.2431], ["N", 0.0, 0.8333, 0.2431], ["N", 1.0, 0.3333, 0.2431], ["H", 0.3333, 1.0, 0.2655], ["H", 0.1667, 0.1667, 0.2655], ["H", 0.3333, 0.5, 0.2655], ["H", 0.5, 0.8333, 0.2655], ["H", 0.6667, 0.6667, 0.2655], ["H", 0.6667, 0.1667, 0.2655], ["H", 0.8333, 0.5, 0.2655], ["H", 0.0, 0.8333, 0.2655], ["H", 1.0, 0.3333, 0.2655], ["O", 0.0801, 0.5952, 0.8116], ["Ta", 0.968, 0.1556, 0.9357], ["O", 0.359, 0.1659, 0.9585], ["O", 0.1545, 0.4083, 0.8582], ["Ta", 0.4634, 0.6175, 0.9355], ["O", 0.6755, 0.4815, 0.8614], ["O", 0.1171, 0.287, 0.9577], ["Ta", 0.75, 0.1641, 0.8751], ["O", 0.6459, 0.8245, 0.6591], ["O", 0.3393, 0.0775, 0.7086], ["O", 0.2621, 0.7863, 0.8593], ["O", 0.1654, 0.2887, 0.7704], ["Mg", 0.5274, 0.2906, 0.8664], ["O", 0.8073, 0.7879, 0.8618], ["Ta", 0.8297, 0.6245, 0.8771], ["N", 0.6826, 0.1393, 0.7143], ["O", 0.8579, 0.5455, 0.7089], ["Ta", 0.2295, 0.333, 0.8828], ["O", 0.4982, 0.1622, 0.8349], ["N", 0.0349, 0.5326, 0.6598], ["O", 0.0942, 0.3923, 0.712], ["O", 0.8367, 0.1868, 0.9589], ["Ta", 0.5177, 0.6599, 0.7367], ["Ta", 0.6454, 0.8286, 0.879], ["O", 0.5748, 0.9727, 0.8793], ["O", 0.1768, 0.3839, 0.6573], ["O", 0.0852, 0.9036, 0.8543], ["Ta", 0.5056, 0.1093, 0.7301], ["N", 0.5483, 0.3238, 0.721], ["O", 0.1189, 0.0277, 0.7526], ["O", 0.6281, 0.8439, 0.7184], ["Ta", 0.8032, 0.3467, 0.9288], ["N", 0.1673, 0.6825, 0.7059], ["O", 0.5019, 0.5009, 0.7605], ["N", 0.642, 0.2363, 0.9007], ["Ta", 0.6951, 0.5058, 0.6895], ["O", 0.3317, 0.4612, 0.9124], ["O", 0.362, 0.8632, 0.811], ["O", 0.585, 0.2002, 0.7683], ["O", 0.9542, 0.1276, 0.7212], ["Mg", 0.0342, 0.219, 0.6801], ["O", 0.2218, 0.2382, 0.7013], ["N", 0.946, 0.9905, 0.9583], ["O", 0.3512, 0.2934, 0.8649], ["N", 0.6674, 0.3318, 0.663], ["O", 0.538, 0.7426, 0.8446], ["Ta", 0.1929, 0.5408, 0.6816], ["Mg", 0.0676, 0.0284, 0.7068], ["O", 0.9534, 0.795, 0.9109], ["Ta", 0.6967, 0.1793, 0.6734], ["O", 0.4973, 0.0024, 0.9601], ["Ta", 0.3595, 0.8408, 0.8942], ["Ta", 0.4466, 0.0663, 0.8008], ["O", 0.125, 0.8203, 0.6544], ["O", 0.3489, 0.6467, 0.9605], ["O", 0.3321, 0.1527, 0.6546], ["O", 0.9785, 0.509, 0.9579], ["Ta", 0.9683, 0.5853, 0.7797], ["O", 0.8641, 0.155, 0.7713], ["Ta", 0.0168, 0.679, 0.6807], ["Mg", 0.8829, 0.8571, 0.82], ["N", 0.6155, 0.0336, 0.8032], ["Ta", 0.5076, 0.8338, 0.6811], ["N", 0.3514, 0.6932, 0.6589], ["Ta", 0.2219, 0.8511, 0.7272], ["Mg", 0.7613, 0.0261, 0.7355], ["O", 0.8488, 0.6876, 0.9611], ["Ta", 0.3834, 0.2592, 0.6874], ["Ta", 0.4922, 0.1415, 0.9387], ["O", 0.2299, 0.991, 0.8069], ["O", 0.5082, 0.5062, 0.9599], ["O", 0.4955, 0.4431, 0.6652], ["N", 0.5431, 0.006, 0.659], ["O", 0.7871, 0.0158, 0.8555], ["O", 0.0143, 0.0424, 0.6636], ["O", 0.0886, 0.1582, 0.9001], ["N", 0.4798, 0.7307, 0.7719], ["N", 0.6579, 0.3016, 0.9581], ["Ta", 0.1764, 0.1222, 0.7861], ["O", 0.0145, 0.0659, 0.8098], ["O", 0.3928, 0.2358, 0.7846], ["Ta", 0.8106, 0.8152, 0.9391], ["O", 0.8241, 0.641, 0.6599], ["O", 0.0681, 0.8507, 0.7084], ["O", 0.7599, 0.4928, 0.7751], ["O", 0.7339, 0.8899, 0.8039], ["Ta", 0.5681, 0.3779, 0.7633], ["Ta", 0.0274, 0.2933, 0.7482], ["N", 0.8536, 0.5262, 0.9114], ["O", 0.6474, 0.6129, 0.7134], ["O", 0.1832, 0.7143, 0.914], ["O", 0.6578, 0.6867, 0.9091], ["O", 0.9777, 0.6255, 0.857], ["N", 0.8924, 0.2493, 0.9046], ["O", 0.3751, 0.0097, 0.907], ["O", 0.3734, 0.6077, 0.7108], ["O", 0.3647, 0.978, 0.7585], ["O", 0.1054, 0.7349, 0.7589], ["Mg", 0.0168, 0.4607, 0.8458], ["O", 0.8634, 0.1978, 0.6575], ["Ta", 0.8062, 0.0969, 0.8125], ["Ta", 0.5251, 0.8257, 0.8073], ["Ta", 0.0234, 0.6814, 0.9352], ["N", 0.4708, 0.7524, 0.9042], ["O", 0.821, 0.9543, 0.9085], ["O", 0.1326, 0.8155, 0.9629], ["O", 0.9656, 0.7424, 0.8053], ["Mg", 0.9861, 0.9578, 0.8831], ["N", 0.8362, 0.2583, 0.838], ["Ta", 0.1384, 0.8072, 0.8303], ["O", 0.6481, 0.7915, 0.9603], ["O", 0.9849, 0.4339, 0.763], ["O", 0.4195, 0.9049, 0.7128]]}, "definitions": "The barrier for holes is the channel's valence edge less the insulator's, and that for electrons is the insulator's conduction edge less the channel's. By our own rule, the glass's valence edge passes over one filled level for every 20 anions, which in oxides usually puts it 0.2 to 0.7 eV under the highest, and with nitrogen can put it further. Its conduction edge passes over up to as many empty levels that are spread over fewer than ten atoms.", "run_times": ["r²SCAN and HSE06 on the channel's crystal (4 atoms): 11 s on 16 vCPUs (Intel Xeon).", "melt, quench and vibrations of the glass with PET-MAD, 6 runs (105 atoms): 1,422 to 2,024 s each on 4 vCPUs (AMD EPYC).", "r²SCAN relaxation of the glass in the DFT code, 6 runs (105 atoms): 217 to 990 s each on 16 vCPUs (Intel Xeon).", "levels of the glass in the DFT code, once with HSE06 and twice with dielectric-dependent PBE0, 6 runs (105 atoms): 327 to 1,261 s each on 16 vCPUs (Intel Xeon).", "melt and quench of the insulator on the channel with PET-MAD, 10 runs (281 atoms): 540 to 1,543 s each on 16 vCPUs (AMD EPYC, Intel Xeon).", "r²SCAN relaxation of the stack in the DFT code, 10 runs (371 atoms): 435 to 1,227 s each on 16 vCPUs (Intel Xeon)."]}